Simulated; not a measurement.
{"formula": "SrAl2H2", "space_group": "P-3m1", "property": "plasma frequency and Fermi velocity", "method": {"name": "r²SCAN", "program": "The DFT code and BoltzTraP2 26.3.1", "known_error": "In our tests on 28 metals, its plasma frequencies missed the measured ones by 13% in the median and were mostly too high, most of all in the magnets Fe and FeSn, at 1.7 and 2.6 times the measured."}, "notes": ["BoltzTraP2 interpolated the bands from 303 irreducible k-points. The sums over the Fermi surface are at 300 K, without spin–orbit coupling. The plasma frequency is Drude's, unscreened. All electrons are taken to have one mean free path λ, which isn't calculated. Correlations that make electrons heavier are left out."], "caution": "Some of these results are doubtful; see the notes after them.", "structure": {"cell": {"a": 4.52, "c": 4.77}, "sites": [["Sr", "1a", 0, 0, 0], ["Al", "2d", "1/3", "2/3", 0.4592], ["H", "2d", "1/3", "2/3", 0.1031]], "relaxed_in": "r²SCAN", "starting_structure": "a measured one, of the deuterated compound, from the Crystallography Open Database"}, "values": {"plasma_frequency_eV": 1.38, "rms_fermi_velocity_1e5_m_per_s": 5.03, "resistivity_times_mean_free_path_1e-16_ohm_m2": 136, "lowest_plasma_frequency_eV": 1.17, "highest_plasma_frequency_eV": 1.47, "resistivity_times_mean_free_path_along_best_axis_1e-16_ohm_m2": 125, "resistivity_times_mean_free_path_along_worst_axis_1e-16_ohm_m2": 164}, "ground_state": {"method": "r²SCAN", "program": "dft", "energy_above_hull_meV_per_atom": 29, "magnetic_order": "none"}, "notes_on_the_results": {"notes": ["The plasma frequency is 1.47 eV in the ab plane and 1.17 along c, with a root mean square of 1.38. On their own k-mesh, these sums have 0.049 states per eV and atom at the Fermi level.", "The resistivity times λ is 125 × 10⁻¹⁶ Ω m² in the ab plane and 164 along c, with a harmonic mean of 136.", "In this method it has few carriers, whose number rests on a slight overlap of the bands, so these figures are only rough."]}, "run_times": {"this_property": ["r²SCAN single point with band energies, 3 runs (5 atoms, 600 k-points): from 4 s (bands at 116 k-points) to 9 s (bands at 303 k-points) on 4 vCPUs, summing to 20 s.", "BoltzTraP2, band interpolation and Boltzmann transport, 2 runs (5 atoms, 3 bands): 4 s (116 irreducible k-points) and 6 s (303 irreducible k-points) on 4 vCPUs (AMD EPYC).", "Together these used 2.0 vCPU-minutes."]}}